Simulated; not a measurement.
{"formula": "Na2CdPtO4", "space_group": "P2/m", "property": "spin–orbit splittings at the band edges", "method": {"name": "r²SCAN with spin–orbit coupling", "program": "dft", "known_error": "In our tests on 11 semiconductors with no atom heavier than tellurium, r²SCAN's split-off energies were typically 5% under the measured ones (in Carrier and Wei, arXiv:cond-mat/0403409), while its gaps are usually too narrow, and its spin splittings have had only one test against measurement (Sakano et al., arXiv:1205.3005)."}, "notes": ["The bands, and so the gap, were made self-consistent with spin–orbit coupling, with no atom moved.", "The crystal has an inversion, which with time reversal keeps every level twofold, so no band's spins are split.", "Coordinates of k are in the reciprocal axes of the conventional cell.", "The remaining notes are on the crystal's structure and ground state.", "The gap of an oxide of Zn, Cd, In or tetravalent Sn in r²SCAN is often half the real one."], "structure": {"cell": {"a": 5.622, "b": 3.185, "c": 5.725, "beta": 110.38}, "sites": [["Na", "1a", 0, 0, 0], ["Na", "1f", 0, 0.5, 0.5], ["Cd", "1e", 0.5, 0.5, 0], ["Pt", "1g", 0.5, 0, 0.5], ["O", "2m", 0.2862, 0, 0.728], ["O", "2n", 0.2948, 0.5, 0.2988]], "relaxed_in": "r²SCAN", "starting_structure": "a calculated one from the Alexandria database"}, "values": {"r²SCAN_gap_without_the_coupling_eV": 1.11, "r²SCAN_gap_with_the_coupling_eV": 1.19, "valence_top_at": "zone-boundary point k = (0.5, 0, 0)", "conduction_bottom_at": "zone-boundary point k = (0.5, 0, −0.5)", "valence_spin_splitting_meV": 0, "valence_spin_splitting_coefficient_α_eV_Å": 0, "conduction_spin_splitting_meV": 0, "conduction_spin_splitting_coefficient_α_eV_Å": 0}, "ground_state": {"method": "r²SCAN", "program": "dft", "energy_above_hull_meV_per_atom": 43, "magnetic_order": "none"}, "notes_on_the_results": {"notes": ["Without the coupling, neither edge is a threefold level that lies clear of the other bands, so no split-off energy is given."]}, "run_times": {"this_property": ["r²SCAN+SOC single point with band energies (8 atoms, 96 k-points, with a search for the band edges over many further k-points): 8 s on 16 vCPUs (Intel Xeon)."]}}